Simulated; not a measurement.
{"formula": "Cr5Si3", "space_group": "I4/mcm", "property": "a calculation that gave no result", "of": {"calculation": "the spins' linear response", "settings": {"transition": "Néel", "functional": "r2SCAN"}}, "method": {"name": "the spins' linear response, for the crystal as relaxed in r²SCAN", "program": "dft"}, "notes": ["The remaining notes are on the crystal's structure and ground state.", "A real form can lie above another if it is made at high pressure or temperature. DFT can also misrank two forms, as r²SCAN puts rutile above anatase, and hcp Co above bcc.", "r²SCAN puts the magnetic metals Cr, Fe and Co too low in energy beside many of their compounds, so one that has been made can seem unstable, most of all where that element is among its competing phases.", "r²SCAN can give a metal moments that are too large, or that the real one lacks, and can choose the wrong order."], "caution": "The crystal's structure or ground state is in some doubt; see the notes after the results.", "structure": {"cell": {"a": 9.171, "c": 4.637}, "sites": [["Cr", "4b", 0, 0.5, 0.25], ["Cr", "16k", 0.078, 0.2262, 0], ["Si", "4a", 0, 0, 0.25], ["Si", "8h", 0.1647, 0.6647, 0]], "relaxed_in": "r²SCAN", "starting_structure": "a measured one from the Crystallography Open Database"}, "ground_state": {"method": "r²SCAN", "program": "dft", "energy_above_hull_meV_per_atom": 26, "magnetic_order": "antiferromagnetic"}, "notes_on_the_results": {"notes": ["The calculation in r²SCAN gave no ordering temperature. The response couldn't be completed, as happens where a moment dies on the finer mesh or the state is unstable, so there are no values.", "The remaining notes are on the crystal's structure and ground state.", "The crystal lies 26 meV per atom above another structure of this formula, one built by analogy with a form of Mn₅Si₃, in space group P6_3/mcm.", "In its magnetic order, a distortion strains the crystal by up to 0.6% and shifts atoms by up to 0.04 Å, which is averaged out in the structure that is given."]}, "run_times": {"this_calculation": ["r²SCAN single point (16 atoms, 81 k-points, spin-polarised, light settings): 47 s on 4 vCPUs (Intel Xeon).", "r²SCAN single point with exchange couplings, stopped by an error (16 atoms, 648 k-points, spin-polarised): 43 min on 16 vCPUs (Intel Xeon).", "Together these used 12 vCPU-hours."]}}